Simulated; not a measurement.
{"fragment": "cyclo[CH(SiCl2)CHCHCHCH]", "formula": "SiC5H5Cl2", "face": "HfSi(210)", "about": "Part of a network of reactions for the thermal atomic layer deposition of HfSi on itself. The slab was cut from the crystal at rev-vdW-DF2's lattice (a = 6.878, b = 3.778, c = 5.234 Å), and is 6.0 Å thick, with its lowest 42% of atoms held and Si outermost. In rev-vdW-DF2 it had the lowest surface energy of 39 endings of 9 low-index faces that aren't polar, each in its smallest cell, at chemical potentials midway between those of the film's equilibria with its two neighbouring solids. In rev-vdW-DF2's tests of this slab with Cl, CO and an adatom, a finer k-mesh than the energies' moved an energy of adsorption by up to 0.004 eV (0.2%), a wider cell (where the site was the same) by 0.009 eV (0.5%), and more held layers by 0.07 eV (4.1%), where the percentages are of those energies' mean size.", "method": "Plane-wave PAW DFT. rev-vdW-DF2 made the structures and vibrations, from starts that learned potentials proposed, and r²SCAN+rVV10, optB88-vdW and RPBE are single points on those structures. optB88-vdW is close kin to rev-vdW-DF2, so their agreement shows little, and RPBE has no dispersion, so it binds large fragments too weakly. A star marks what is adsorbed. Each fragment is alone in its cell on a clean face, where a film that grows is crowded and rough. Energies are electronic, with no zero-point energy unless they say so. The slab is Hf24Si24, with its lowest 20 atoms held, in a cell of 1.07 nm² by 22.5 Å, with a dipole correction. Its k-mesh is 2×2 shifted for structures and 3×3 for energies, which are extrapolated from a Gaussian smearing of 0.2 eV. Each energy had a search for lower electronic states. rev-vdW-DF2's also tested for a magnet, and the other methods have spin only where it found one. Free molecules and solids were relaxed in rev-vdW-DF2 too, in cells and meshes of their own, and each method has one cutoff for them and the slab. Atoms count as bonded within 1.22 times the sum of their covalent radii plus 0.1 Å, and hollows of different stacking aren't told apart. Wavenumbers are with the slab held still, so by the reduced mass the stretch of a bond to one of its atoms is too low, by up to about half where that atom is much the lighter.", "search": "The learned potential PET-MAD relaxed 112 starts, which were made by docking it at random sites. It then tried 96 changes to the lowest. Another learned potential relaxed 144 more starts. DFT relaxed 5 of the proposed structures.", "known_errors": ["Against 9 binding energies of H, O and small molecules on Ru, Rh and Ir, derived from measurements, the mean absolute error was 0.33 eV (29% of the mean size) in rev-vdW-DF2, 0.49 (43%) in r²SCAN+rVV10, 0.33 (29%) in optB88-vdW and 0.29 (25%) in RPBE. In rev-vdW-DF2, all of them were too strong. RPBE's error is mostly that of NH₃ and two alkanes, which it binds too weakly or not at all. In rev-vdW-DF2, 7 differences between them of over 0.2 eV (0.61 on average) were 25% off, and 100% had the right sign. So rev-vdW-DF2 missed our pass mark (0.2 eV and 25%, with differences under 50% off and 85% right in sign). Trends between faces are barely tested. No measured case had a halogen, a precursor or a large ligand, or was on Mo or a compound.", "A random 75 early fragments were searched again, about three times as hard and from another seed. In rev-vdW-DF2 that found a state over 0.1 eV lower (3% of a mean formation energy) in 6 of them, by at most 0.8 eV. The larger ones among them had had about 50 to 65 starts on PET-MAD, where later ones have 112."], "first_starts_that_became_something_else_on_PET-MAD": {"cyclo[CH(SiCl)CHCHCHCH]* + Cl*": 12, "[Cl][Si]1[CH]2[CH][CH][CH][CH]21* + Cl*": 4, "cyclo[CH(Si)CHCHCHCH]* + 2 Cl*": 4, "(Cp)* + SiCl* + Cl*": 2, "others": 2}, "formation_energy_eV": {"reaction": "2 HCl(g) + SiH4(g) + 5 CH4(g) → cyclo[CH(SiCl2)CHCHCHCH]* + 10.5 H2(g)", "rev-vdW-DF2": 1.97, "r²SCAN+rVV10": 2.71, "optB88-vdW": 1.84, "RPBE": 4.5, "range": "2.66 eV, 97% of their mean size (0.87 eV without RPBE)", "signs": "agree"}, "in_rev-vdW-DF2": {"bonded": "Cl to 1 Hf (×2); Si to 1 Hf; C to 1 Hf", "bonds_to_the_slab_Å": {"Cl1–Hf(s)": [2.75], "Si2–Hf(s)": [2.57], "Cl3–Hf(s)": [2.69], "C10–Hf(s)": [2.72]}, "own_bonds_Å": {"Cl1–Si2": 2.31, "Si2–Cl3": 2.31, "Si2–C4": 1.98, "C4–C6": 1.48, "C6–C8": 1.37, "C8–C10": 1.45, "C4–C12": 1.48, "C10–C12": 1.39}, "bader_charge_e": -0.86, "bader_charges_e": {"Cl1": -0.72, "Si2": 1.22, "Cl3": -0.71, "C4": -0.54, "C6": -0.05, "C8": -0.05, "C10": -0.19, "C12": -0.06}, "work_function_eV": {"clean": 4.4, "with_it": 4.23}, "d_band_centre_of_the_bonded_atoms_when_clean_eV": 1.39, "largest_move_of_a_slab_atom_Å": 0.2, "wavenumbers_cm-1": "52 64 74 95 107 126 139 149 169 175 201 222 288 323 394 567 660 691 743 806 809 825 879 888 944 977 1010 1057 1089 1202 1264 1356 1401 1491 2998 3041 3110 3134 3136", "poses_and_their_eV_above_it_on_the_structures_mesh": [["Cl to 1 Hf (×2); Si to 1 Hf; C to 1 Hf", 0.0], ["Cl to 1 Hf; Si to 1 Hf and 1 Si; C to 1 Si; C to 2 Hf; C to 1 Hf (×2)", 0.1], ["Cl to 1 Hf (×2); Si to 1 Hf; C to 1 Hf", 0.13]], "structure_Å": "Cl1 0.00 0.00 2.32; Si2 2.01 -0.87 1.60; Cl3 1.56 -3.03 2.29; C4 3.24 -0.45 3.10; H5 2.71 -0.84 3.98; C6 3.54 1.00 3.03; H7 2.81 1.78 3.24; C8 4.83 1.17 2.61; H9 5.33 2.13 2.45; C10 5.45 -0.13 2.44; H11 6.52 -0.30 2.31; C12 4.52 -1.11 2.76; H13 4.70 -2.18 2.83; Hf(s) -0.57 0.79 -0.25; Hf(s) 2.40 -0.54 -0.91; Hf(s) 1.76 -3.80 -0.29; Hf(s) 5.68 -0.31 -0.26"}, "run_times": ["a search for a fragment's poses with the learned potential PET-MAD (61 atoms): 522 s on 16 vCPUs (AMD EPYC).", "relaxations with a learned potential, and not DFT (61 atoms): 26 s on one shared H100.", "rev-vdW-DF2 relaxation of a slab, 6 runs (48 to 61 atoms): 69 to 511 s each on 16 vCPUs (AMD EPYC, Intel Xeon).", "rev-vdW-DF2 single point on a slab, with a search for lower electronic states, 3 runs (48 to 61 atoms): 25 to 254 s each on 16 vCPUs (AMD EPYC, Intel Xeon).", "r²SCAN+rVV10 single point on a slab, with a search for lower electronic states, 2 runs (48 to 61 atoms): 90 to 185 s each on 16 vCPUs (AMD EPYC).", "optB88-vdW single point on a slab, with a search for lower electronic states, 2 runs (48 to 61 atoms): 50 to 53 s each on 16 vCPUs (AMD EPYC).", "RPBE single point on a slab, with a search for lower electronic states, 2 runs (48 to 61 atoms): 24 to 33 s each on 16 vCPUs (AMD EPYC).", "rev-vdW-DF2 force constants of an adsorbate by finite differences in the DFT code, 3 runs (61 atoms): 248 to 918 s each on 16 vCPUs (AMD EPYC, Intel Xeon)."]}